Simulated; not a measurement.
{"material": "amorphous Al₀.₆Be₀.₄O₁.₃ on GaN", "family": "amorphous insulators on GaN and silicon carbide", "design": {"channel": "GaN", "host": "Al", "guest": "Be", "share": 0.4, "nitrogen": 0}, "what": "one periodic stack of amorphous Al₀.₆Be₀.₄O₁.₃ and GaN(0001), with two interfaces", "formula": "Al36Be24Ga120H18N120O87", "method": "Quenched from the melt with the learned potential PET-MAD, and partly relaxed in r²SCAN with the channel's inner planes held. The barriers use this stack's line-up, HSE06 edges for the channel, and dielectric-dependent PBE0 edges for the vibrating glass. The channel is two mirrored halves, whose backs are capped with hydrogen and face each other across a gap.", "check_against_measurements": {"summary": "Barriers for holes were compared with 18 photoemission values from three groups, mostly of simple oxides on GaN. A change of insulator within one group's values was 0.63 eV off, against 1.03 eV for predicting no change, but among the metal oxides alone it was hardly better than predicting no change. Barriers for electrons failed the same check (1.6 eV off, no better than no change), and oxynitrides, the interface's own dipole and the other properties are unchecked.", "properties": {"barrier for holes": {"bar": "missed, with an error in a change of 0.63 eV, where 0.5 was allowed and predicting no change gives 1.03", "least_change_taken_as_resolved": "0.65 eV"}}, "failed": {"barrier for electrons": "an error in a change of 1.63 eV, against a bar of 0.50 and 1.60 for predicting no change"}}, "known_limit": "Against 12 measured cases on GaN and SiC, ten of this method's conduction edges were within about 0.8 eV, as often high as low. MgO's was about 3 eV too low, and that of an oxide of Al and Ti 1.5 eV too high. So a change in the barrier for electrons between insulators was no better than predicting none.", "caveats": ["By our own rule, a cell is partly crystallised if its cations' strongest Bragg peak is over half a perfect crystal's. Glassy ones have 0.15 to 0.4 of it, and some lie between.", "The hybrid's gaps of these glasses can miss those of real films by about 2 eV either way. Silica's is 9.9 eV against a measured 8.9 (Afanas'ev and Stesmans, 2000), and MgO's barriers on GaN are 2.3 eV for holes and 0.1 for electrons, against a measured 1.2 and 2.8 (Supardan and colleagues, 2019)."], "against_photoemission": "This very pair wasn't compared. In the check's Al₂O₃ on GaN, the insulator's conduction edge over the channel's valence edge is 0.13 eV above the median of 3 series of measurements (whose values span 0.8 eV), and the barrier for holes is within 0.1 eV of the median of 2 series of measurements (whose values span 0.8 eV). In the check's Al₀.₆₄Ti₀.₃₆O₁.₆₈ on GaN, the insulator's conduction edge over the channel's valence edge is 1.55 eV above one group's measured value, and the barrier for holes is 0.66 eV above one group's measured value. This design may miss by another amount.", "quench_ps": 13.8, "partly_crystallised": false, "strongest_bragg_peak_of_the_cations": 0.188, "barriers_ev": {"electrons": 2.725, "holes": 1.775}, "r2scan_gap_at_one_k_point_ev": 0.626, "largest_force_left_ev_angstrom": 0.068, "structure_from_learned_potential": {"lattice_angstrom": [[9.567, 5.524, 0.0], [-9.567, 5.524, 0.0], [0.0, 0.0, 45.543]], "sites_fractional": [["Ga", 0.0017, 0.5098, 0.6156], ["Ga", 0.1783, 0.8595, 0.616], ["Ga", 0.0043, 0.0051, 0.6188], ["Ga", 0.1728, 0.3515, 0.618], ["Ga", 0.3371, 0.6771, 0.6144], ["Ga", 0.3262, 0.1578, 0.6163], ["Ga", 0.4985, 0.5048, 0.6147], ["Ga", 0.6691, 0.8386, 0.6152], ["Ga", 0.5087, 0.0058, 0.6155], ["Ga", 0.6646, 0.3352, 0.6156], ["Ga", 0.8292, 0.6629, 0.6172], ["Ga", 0.8352, 0.1767, 0.6172], ["N", 0.1691, 0.6809, 0.6025], ["N", 0.3468, 0.0066, 0.5994], ["N", 0.1664, 0.1768, 0.6042], ["N", 0.3376, 0.5106, 0.6007], ["N", 0.5057, 0.8393, 0.601], ["N", 0.4936, 0.3315, 0.6027], ["N", 0.6701, 0.6719, 0.6019], ["N", 0.8383, 0.0083, 0.6036], ["N", 0.6704, 0.1731, 0.6013], ["N", 0.8321, 0.5008, 0.6015], ["N", 0.9987, 0.8349, 0.6037], ["N", 0.0025, 0.342, 0.6027], ["Ga", 0.1669, 0.6689, 0.5593], ["Ga", 0.3353, 0.0007, 0.5579], ["Ga", 0.1664, 0.1685, 0.5602], ["Ga", 0.3337, 0.5009, 0.5586], ["Ga", 0.5007, 0.8342, 0.5586], ["Ga", 0.4988, 0.3323, 0.5595], ["Ga", 0.6676, 0.6676, 0.559], ["Ga", 0.8347, 0.0018, 0.56], ["Ga", 0.6672, 0.1673, 0.5589], ["Ga", 0.8331, 0.4999, 0.5589], ["Ga", 0.9995, 0.8332, 0.5599], ["Ga", 0.0005, 0.3343, 0.5597], ["N", 0.0, 0.5, 0.545], ["N", 0.1667, 0.8333, 0.545], ["N", 0.0, 0.0, 0.545], ["N", 0.1667, 0.3333, 0.545], ["N", 0.3333, 0.6667, 0.545], ["N", 0.3333, 0.1667, 0.545], ["N", 0.5, 0.5, 0.545], ["N", 0.6667, 0.8333, 0.545], ["N", 0.5, 0.0, 0.545], ["N", 0.6667, 0.3333, 0.545], ["N", 0.8333, 0.6667, 0.545], ["N", 0.8333, 0.1667, 0.545], ["Ga", 0.0, 0.5, 0.502], ["Ga", 0.1667, 0.8333, 0.502], ["Ga", 0.0, 0.0, 0.502], ["Ga", 0.1667, 0.3333, 0.502], ["Ga", 0.3333, 0.6667, 0.502], ["Ga", 0.3333, 0.1667, 0.502], ["Ga", 0.5, 0.5, 0.502], ["Ga", 0.6667, 0.8333, 0.502], ["Ga", 0.5, 0.0, 0.502], ["Ga", 0.6667, 0.3333, 0.502], ["Ga", 0.8333, 0.6667, 0.502], ["Ga", 0.8333, 0.1667, 0.502], ["N", 0.1667, 0.6667, 0.488], ["N", 0.3333, 1.0, 0.488], ["N", 0.1667, 0.1667, 0.488], ["N", 0.3333, 0.5, 0.488], ["N", 0.5, 0.8333, 0.488], ["N", 0.5, 0.3333, 0.488], ["N", 0.6667, 0.6667, 0.488], ["N", 0.8333, 1.0, 0.488], ["N", 0.6667, 0.1667, 0.488], ["N", 0.8333, 0.5, 0.488], ["N", 0.0, 0.8333, 0.488], ["N", 1.0, 0.3333, 0.488], ["Ga", 0.1667, 0.6667, 0.445], ["Ga", 0.3333, 1.0, 0.445], ["Ga", 0.1667, 0.1667, 0.445], ["Ga", 0.3333, 0.5, 0.445], ["Ga", 0.5, 0.8333, 0.445], ["Ga", 0.5, 0.3333, 0.445], ["Ga", 0.6667, 0.6667, 0.445], ["Ga", 0.8333, 1.0, 0.445], ["Ga", 0.6667, 0.1667, 0.445], ["Ga", 0.8333, 0.5, 0.445], ["Ga", 0.0, 0.8333, 0.445], ["Ga", 1.0, 0.3333, 0.445], ["N", 0.0, 0.5, 0.4309], ["N", 0.1667, 0.8333, 0.4309], ["N", 0.0, 0.0, 0.4309], ["N", 0.1667, 0.3333, 0.4309], ["N", 0.3333, 0.6667, 0.4309], ["N", 0.3333, 0.1667, 0.4309], ["N", 0.5, 0.5, 0.4309], ["N", 0.6667, 0.8333, 0.4309], ["N", 0.5, 0.0, 0.4309], ["N", 0.6667, 0.3333, 0.4309], ["N", 0.8333, 0.6667, 0.4309], ["N", 0.8333, 0.1667, 0.4309], ["Ga", 0.0, 0.5, 0.388], ["Ga", 0.1667, 0.8333, 0.388], ["Ga", 0.0, 0.0, 0.388], ["Ga", 0.1667, 0.3333, 0.388], ["Ga", 0.3333, 0.6667, 0.388], ["Ga", 0.3333, 0.1667, 0.388], ["Ga", 0.5, 0.5, 0.388], ["Ga", 0.6667, 0.8333, 0.388], ["Ga", 0.5, 0.0, 0.388], ["Ga", 0.6667, 0.3333, 0.388], ["Ga", 0.8333, 0.6667, 0.388], ["Ga", 0.8333, 0.1667, 0.388], ["N", 0.1667, 0.6667, 0.3739], ["N", 0.3333, 1.0, 0.3739], ["N", 0.1667, 0.1667, 0.3739], ["N", 0.3333, 0.5, 0.3739], ["N", 0.5, 0.8333, 0.3739], ["N", 0.5, 0.3333, 0.3739], ["N", 0.6667, 0.6667, 0.3739], ["N", 0.8333, 1.0, 0.3739], ["N", 0.6667, 0.1667, 0.3739], ["N", 0.8333, 0.5, 0.3739], ["N", 0.0, 0.8333, 0.3739], ["N", 1.0, 0.3333, 0.3739], ["H", 0.3333, 1.0, 0.3515], ["H", 0.1667, 0.1667, 0.3515], ["H", 0.3333, 0.5, 0.3515], ["H", 0.5, 0.8333, 0.3515], ["H", 0.6667, 0.6667, 0.3515], ["H", 0.6667, 0.1667, 0.3515], ["H", 0.8333, 0.5, 0.3515], ["H", 0.0, 0.8333, 0.3515], ["H", 1.0, 0.3333, 0.3515], ["Ga", 0.9965, 0.4863, 0.9986], ["Ga", 0.17, 0.8298, 0.0031], ["Ga", 0.9976, 0.988, 0.0009], ["Ga", 0.1653, 0.3302, 0.0013], ["Ga", 0.3339, 0.6674, 0.0001], ["Ga", 0.3316, 0.1682, 0.0013], ["Ga", 0.4984, 0.5004, 0.9999], ["Ga", 0.6672, 0.8307, 0.0016], ["Ga", 0.4978, 0.9979, 0.0009], ["Ga", 0.6653, 0.3274, 0.0029], ["Ga", 0.8359, 0.6554, 0.9991], ["Ga", 0.8398, 0.161, 0.9993], ["N", 0.163, 0.6569, 0.0136], ["N", 0.3328, 0.0018, 0.0155], ["N", 0.1619, 0.1593, 0.0138], ["N", 0.3328, 0.4999, 0.0144], ["N", 0.5017, 0.8334, 0.0148], ["N", 0.4996, 0.3344, 0.0147], ["N", 0.6706, 0.6625, 0.0125], ["N", 0.834, 0.9931, 0.0148], ["N", 0.6705, 0.1607, 0.0134], ["N", 0.8336, 0.4927, 0.0145], ["N", 0.9983, 0.8229, 0.0147], ["N", 0.9996, 0.3264, 0.0152], ["Ga", 0.1659, 0.6642, 0.0569], ["Ga", 0.3335, 0.0008, 0.0579], ["Ga", 0.1658, 0.1656, 0.0572], ["Ga", 0.3334, 0.5004, 0.0572], ["Ga", 0.5002, 0.8334, 0.0574], ["Ga", 0.4997, 0.3339, 0.0575], ["Ga", 0.6676, 0.6658, 0.0567], ["Ga", 0.8336, 0.9997, 0.0574], ["Ga", 0.6676, 0.1652, 0.057], ["Ga", 0.8343, 0.4996, 0.0572], ["Ga", 0.9993, 0.8318, 0.0575], ["Ga", 0.9997, 0.3327, 0.0573], ["N", 0.0, 0.5, 0.0711], ["N", 0.1667, 0.8333, 0.0711], ["N", 0.0, 0.0, 0.0711], ["N", 0.1667, 0.3333, 0.0711], ["N", 0.3333, 0.6667, 0.0711], ["N", 0.3333, 0.1667, 0.0711], ["N", 0.5, 0.5, 0.0711], ["N", 0.6667, 0.8333, 0.0711], ["N", 0.5, 0.0, 0.0711], ["N", 0.6667, 0.3333, 0.0711], ["N", 0.8333, 0.6667, 0.0711], ["N", 0.8333, 0.1667, 0.0711], ["Ga", 0.0, 0.5, 0.1141], ["Ga", 0.1667, 0.8333, 0.1141], ["Ga", 0.0, 0.0, 0.1141], ["Ga", 0.1667, 0.3333, 0.1141], ["Ga", 0.3333, 0.6667, 0.1141], ["Ga", 0.3333, 0.1667, 0.1141], ["Ga", 0.5, 0.5, 0.1141], ["Ga", 0.6667, 0.8333, 0.1141], ["Ga", 0.5, 0.0, 0.1141], ["Ga", 0.6667, 0.3333, 0.1141], ["Ga", 0.8333, 0.6667, 0.1141], ["Ga", 0.8333, 0.1667, 0.1141], ["N", 0.1667, 0.6667, 0.1281], ["N", 0.3333, 1.0, 0.1281], ["N", 0.1667, 0.1667, 0.1281], ["N", 0.3333, 0.5, 0.1281], ["N", 0.5, 0.8333, 0.1281], ["N", 0.5, 0.3333, 0.1281], ["N", 0.6667, 0.6667, 0.1281], ["N", 0.8333, 1.0, 0.1281], ["N", 0.6667, 0.1667, 0.1281], ["N", 0.8333, 0.5, 0.1281], ["N", 0.0, 0.8333, 0.1281], ["N", 1.0, 0.3333, 0.1281], ["Ga", 0.1667, 0.6667, 0.1711], ["Ga", 0.3333, 1.0, 0.1711], ["Ga", 0.1667, 0.1667, 0.1711], ["Ga", 0.3333, 0.5, 0.1711], ["Ga", 0.5, 0.8333, 0.1711], ["Ga", 0.5, 0.3333, 0.1711], ["Ga", 0.6667, 0.6667, 0.1711], ["Ga", 0.8333, 1.0, 0.1711], ["Ga", 0.6667, 0.1667, 0.1711], ["Ga", 0.8333, 0.5, 0.1711], ["Ga", 0.0, 0.8333, 0.1711], ["Ga", 1.0, 0.3333, 0.1711], ["N", 0.0, 0.5, 0.1851], ["N", 0.1667, 0.8333, 0.1851], ["N", 0.0, 0.0, 0.1851], ["N", 0.1667, 0.3333, 0.1851], ["N", 0.3333, 0.6667, 0.1851], ["N", 0.3333, 0.1667, 0.1851], ["N", 0.5, 0.5, 0.1851], ["N", 0.6667, 0.8333, 0.1851], ["N", 0.5, 0.0, 0.1851], ["N", 0.6667, 0.3333, 0.1851], ["N", 0.8333, 0.6667, 0.1851], ["N", 0.8333, 0.1667, 0.1851], ["Ga", 0.0, 0.5, 0.2281], ["Ga", 0.1667, 0.8333, 0.2281], ["Ga", 0.0, 0.0, 0.2281], ["Ga", 0.1667, 0.3333, 0.2281], ["Ga", 0.3333, 0.6667, 0.2281], ["Ga", 0.3333, 0.1667, 0.2281], ["Ga", 0.5, 0.5, 0.2281], ["Ga", 0.6667, 0.8333, 0.2281], ["Ga", 0.5, 0.0, 0.2281], ["Ga", 0.6667, 0.3333, 0.2281], ["Ga", 0.8333, 0.6667, 0.2281], ["Ga", 0.8333, 0.1667, 0.2281], ["N", 0.1667, 0.6667, 0.2422], ["N", 0.3333, 1.0, 0.2422], ["N", 0.1667, 0.1667, 0.2422], ["N", 0.3333, 0.5, 0.2422], ["N", 0.5, 0.8333, 0.2422], ["N", 0.5, 0.3333, 0.2422], ["N", 0.6667, 0.6667, 0.2422], ["N", 0.8333, 1.0, 0.2422], ["N", 0.6667, 0.1667, 0.2422], ["N", 0.8333, 0.5, 0.2422], ["N", 0.0, 0.8333, 0.2422], ["N", 1.0, 0.3333, 0.2422], ["H", 0.3333, 1.0, 0.2646], ["H", 0.1667, 0.1667, 0.2646], ["H", 0.3333, 0.5, 0.2646], ["H", 0.5, 0.8333, 0.2646], ["H", 0.6667, 0.6667, 0.2646], ["H", 0.6667, 0.1667, 0.2646], ["H", 0.8333, 0.5, 0.2646], ["H", 0.0, 0.8333, 0.2646], ["H", 1.0, 0.3333, 0.2646], ["Be", 0.0016, 0.1809, 0.7679], ["O", 0.1592, 0.9686, 0.7683], ["Be", 0.5868, 0.6844, 0.8777], ["Al", 0.3484, 0.8787, 0.8417], ["O", 0.8203, 0.5062, 0.8445], ["Be", 0.3265, 0.848, 0.9487], ["O", 0.3082, 0.9679, 0.8698], ["O", 0.5761, 0.4524, 0.7006], ["O", 0.9324, 0.7756, 0.8025], ["Be", 0.1427, 0.7474, 0.703], ["Al", 0.8967, 0.8224, 0.8898], ["O", 0.0516, 0.2311, 0.8022], ["Al", 0.8901, 0.2049, 0.6914], ["Al", 0.5, 0.8325, 0.6744], ["Be", 0.1052, 0.0576, 0.7508], ["O", 0.4871, 0.1462, 0.6982], ["Al", 0.8169, 0.4387, 0.9435], ["O", 0.8501, 0.9378, 0.9076], ["Be", 0.176, 0.3943, 0.9013], ["O", 0.1748, 0.8299, 0.9626], ["Be", 0.0192, 0.9016, 0.8255], ["O", 0.2834, 0.2193, 0.6921], ["O", 0.3141, 0.3753, 0.9067], ["O", 0.827, 0.811, 0.7068], ["O", 0.8733, 0.6277, 0.9574], ["O", 0.6704, 0.8311, 0.9597], ["O", 0.0496, 0.8322, 0.9086], ["O", 0.2885, 0.7137, 0.8587], ["O", 0.8139, 0.1999, 0.6568], ["O", 0.8393, 0.0336, 0.7015], ["O", 0.0295, 0.269, 0.9119], ["O", 0.471, 0.5529, 0.8585], ["O", 0.3256, 0.3659, 0.8192], ["O", 0.7536, 0.2258, 0.7079], ["Al", 0.1288, 0.5151, 0.8591], ["Al", 0.7602, 0.9498, 0.7694], ["O", 0.6508, 0.9941, 0.7507], ["O", 0.4422, 0.5161, 0.7766], ["O", 0.1302, 0.7011, 0.7673], ["O", 0.4681, 0.5231, 0.9591], ["Be", 0.3866, 0.9851, 0.699], ["O", 0.4145, 0.985, 0.7563], ["O", 0.7649, 0.9914, 0.8079], ["O", 0.7913, 0.2559, 0.8248], ["O", 0.1911, 0.5432, 0.9002], ["O", 0.2304, 0.0188, 0.6464], ["Al", 0.7949, 0.6526, 0.8447], ["O", 0.9821, 0.6797, 0.7002], ["O", 0.3305, 0.4584, 0.7166], ["Be", 0.9885, 0.2679, 0.8782], ["Al", 0.7583, 0.6728, 0.7803], ["Al", 0.3305, 0.3802, 0.865], ["O", 0.6492, 0.2473, 0.7652], ["Al", 0.6401, 0.1803, 0.6749], ["O", 0.8869, 0.1337, 0.961], ["Be", 0.737, 0.4067, 0.7718], ["O", 0.6612, 0.4901, 0.7704], ["Al", 0.8922, 0.168, 0.8204], ["Al", 0.5044, 0.695, 0.9447], ["O", 0.1627, 0.3681, 0.864], ["Al", 0.3328, 0.6202, 0.7252], ["O", 0.6712, 0.6256, 0.8179], ["Al", 0.6108, 0.8735, 0.8274], ["Al", 0.7389, 0.1783, 0.7454], ["O", 0.3009, 0.8277, 0.9149], ["O", 0.6606, 0.8445, 0.6566], ["O", 0.3901, 0.1541, 0.802], ["Be", 0.9143, 0.9705, 0.7218], ["Be", 0.6439, 0.4734, 0.6667], ["Al", 0.4323, 0.149, 0.8749], ["Al", 0.2229, 0.362, 0.7862], ["Be", 0.3002, 0.194, 0.8251], ["O", 0.9618, 0.9214, 0.9609], ["O", 0.2014, 0.6374, 0.7058], ["O", 0.7564, 0.3675, 0.9088], ["O", 0.1877, 0.4879, 0.7706], ["Al", 0.7634, 0.0032, 0.8829], ["O", 0.6161, 0.2194, 0.8644], ["Al", 0.3354, 0.7055, 0.8964], ["Al", 0.0655, 0.5289, 0.7833], ["Be", 0.8864, 0.7217, 0.7169], ["O", 0.6447, 0.3285, 0.6564], ["O", 0.0545, 0.309, 0.704], ["Al", 0.8376, 0.9679, 0.945], ["Be", 0.9288, 0.6046, 0.671], ["O", 0.2248, 0.9089, 0.698], ["O", 0.732, 0.6681, 0.8825], ["Al", 0.0176, 0.8004, 0.9466], ["O", 0.4541, 0.0099, 0.9619], ["O", 0.1975, 0.4251, 0.6548], ["Be", 0.2136, 0.8751, 0.8965], ["O", 0.9846, 0.9779, 0.6595], ["Al", 0.7936, 0.38, 0.8706], ["O", 0.8875, 0.2161, 0.7637], ["Al", 0.3088, 0.8231, 0.7733], ["Be", 0.2426, 0.0095, 0.7995], ["Be", 0.5006, 0.9168, 0.7388], ["O", 0.3588, 0.2377, 0.8595], ["O", 0.801, 0.6052, 0.6569], ["O", 0.5343, 0.0072, 0.656], ["O", 0.6513, 0.3202, 0.962], ["Be", 0.886, 0.4382, 0.8194], ["O", 0.4622, 0.9032, 0.7061], ["Be", 0.6448, 0.1851, 0.9016], ["Al", 0.8164, 0.9014, 0.6767], ["O", 0.8835, 0.4706, 0.7853], ["Al", 0.4886, 0.1757, 0.9481], ["O", 0.4342, 0.2803, 0.7469], ["O", 0.0608, 0.5157, 0.8229], ["O", 0.486, 0.7183, 0.8104], ["O", 0.5208, 0.5085, 0.6543], ["Al", 0.4731, 0.5317, 0.6898], ["O", 0.8943, 0.1282, 0.8594], ["O", 0.4933, 0.7058, 0.907], ["O", 0.6915, 0.0785, 0.9045], ["O", 0.1567, 0.0382, 0.8235], ["O", 0.1686, 0.3308, 0.9609], ["O", 0.3725, 0.7256, 0.9608], ["O", 0.9543, 0.3909, 0.8721], ["Al", 0.4507, 0.2758, 0.7079], ["O", 0.5366, 0.9846, 0.8352], ["O", 0.6547, 0.8454, 0.8629], ["O", 0.2763, 0.8748, 0.8079], ["O", 0.9426, 0.8261, 0.8537], ["O", 0.3608, 0.2219, 0.9601], ["Al", 0.3261, 0.3563, 0.9438], ["O", 0.0229, 0.552, 0.6563], ["O", 0.4074, 0.7468, 0.7558], ["O", 0.9481, 0.4152, 0.9606], ["Al", 0.1795, 0.5584, 0.67], ["O", 0.3383, 0.7118, 0.6546], ["O", 0.8834, 0.7089, 0.7503], ["Al", 0.1602, 0.0265, 0.6825], ["Al", 0.4834, 0.5511, 0.8182], ["O", 0.4896, 0.1625, 0.9111], ["Be", 0.5027, 0.6902, 0.7753], ["Be", 0.0108, 0.2782, 0.9445], ["O", 0.165, 0.2332, 0.755], ["Al", 0.4644, 0.1597, 0.7674], ["Be", 0.6435, 0.1499, 0.8367], ["O", 0.9318, 0.0076, 0.7578], ["O", 0.0773, 0.0371, 0.7163], ["Al", 0.1863, 0.2796, 0.7149], ["Al", 0.0336, 0.7903, 0.7709], ["O", 0.485, 0.6915, 0.6993], ["Be", 0.5086, 0.4319, 0.7617], ["O", 0.6695, 0.7655, 0.7694]]}, "structure_after_r2scan": {"lattice_angstrom": [[9.567, 5.524, 0.0], [-9.567, 5.524, 0.0], [0.0, 0.0, 45.543]], "sites_fractional": [["Ga", 0.0007, 0.5078, 0.6158], ["Ga", 0.1769, 0.8563, 0.6162], ["Ga", 0.002, 0.0021, 0.6186], ["Ga", 0.1716, 0.3497, 0.6174], ["Ga", 0.3348, 0.674, 0.6149], ["Ga", 0.3245, 0.1547, 0.6165], ["Ga", 0.4968, 0.5024, 0.6149], ["Ga", 0.6664, 0.8356, 0.6156], ["Ga", 0.5068, 0.0029, 0.6155], ["Ga", 0.6627, 0.3326, 0.6155], ["Ga", 0.8281, 0.6605, 0.6172], ["Ga", 0.8335, 0.1748, 0.6169], ["N", 0.1678, 0.6784, 0.6025], ["N", 0.3449, 0.0043, 0.5994], ["N", 0.1651, 0.1741, 0.6041], ["N", 0.3374, 0.5094, 0.6005], ["N", 0.5036, 0.8365, 0.6011], ["N", 0.492, 0.3296, 0.6027], ["N", 0.6689, 0.6698, 0.6021], ["N", 0.8358, 0.0055, 0.6036], ["N", 0.6683, 0.1708, 0.6011], ["N", 0.8309, 0.4985, 0.6016], ["N", 0.9977, 0.8327, 0.6036], ["N", 0.0009, 0.3402, 0.6024], ["Ga", 0.1669, 0.6687, 0.5596], ["Ga", 0.3352, 0.0004, 0.558], ["Ga", 0.1663, 0.1682, 0.5603], ["Ga", 0.3338, 0.501, 0.5586], ["Ga", 0.5004, 0.8338, 0.5588], ["Ga", 0.4984, 0.332, 0.5596], ["Ga", 0.6674, 0.6673, 0.5593], ["Ga", 0.8341, 0.0013, 0.5601], ["Ga", 0.6668, 0.1671, 0.559], ["Ga", 0.8331, 0.4997, 0.5591], ["Ga", 0.9993, 0.8327, 0.56], ["Ga", 0.0001, 0.3341, 0.5597], ["N", 0.0, 0.5, 0.545], ["N", 0.1667, 0.8333, 0.545], ["N", 0.0, 0.0, 0.545], ["N", 0.1667, 0.3333, 0.545], ["N", 0.3333, 0.6667, 0.545], ["N", 0.3333, 0.1667, 0.545], ["N", 0.5, 0.5, 0.545], ["N", 0.6667, 0.8333, 0.545], ["N", 0.5, 0.0, 0.545], ["N", 0.6667, 0.3333, 0.545], ["N", 0.8333, 0.6667, 0.545], ["N", 0.8333, 0.1667, 0.545], ["Ga", 0.0, 0.5, 0.502], ["Ga", 0.1667, 0.8333, 0.502], ["Ga", 0.0, 0.0, 0.502], ["Ga", 0.1667, 0.3333, 0.502], ["Ga", 0.3333, 0.6667, 0.502], ["Ga", 0.3333, 0.1667, 0.502], ["Ga", 0.5, 0.5, 0.502], ["Ga", 0.6667, 0.8333, 0.502], ["Ga", 0.5, 0.0, 0.502], ["Ga", 0.6667, 0.3333, 0.502], ["Ga", 0.8333, 0.6667, 0.502], ["Ga", 0.8333, 0.1667, 0.502], ["N", 0.1667, 0.6667, 0.488], ["N", 0.3333, 1.0, 0.488], ["N", 0.1667, 0.1667, 0.488], ["N", 0.3333, 0.5, 0.488], ["N", 0.5, 0.8333, 0.488], ["N", 0.5, 0.3333, 0.488], ["N", 0.6667, 0.6667, 0.488], ["N", 0.8333, 1.0, 0.488], ["N", 0.6667, 0.1667, 0.488], ["N", 0.8333, 0.5, 0.488], ["N", 0.0, 0.8333, 0.488], ["N", 1.0, 0.3333, 0.488], ["Ga", 0.1667, 0.6667, 0.445], ["Ga", 0.3333, 1.0, 0.445], ["Ga", 0.1667, 0.1667, 0.445], ["Ga", 0.3333, 0.5, 0.445], ["Ga", 0.5, 0.8333, 0.445], ["Ga", 0.5, 0.3333, 0.445], ["Ga", 0.6667, 0.6667, 0.445], ["Ga", 0.8333, 1.0, 0.445], ["Ga", 0.6667, 0.1667, 0.445], ["Ga", 0.8333, 0.5, 0.445], ["Ga", 0.0, 0.8333, 0.445], ["Ga", 1.0, 0.3333, 0.445], ["N", 0.0, 0.5, 0.4309], ["N", 0.1667, 0.8333, 0.4309], ["N", 0.0, 0.0, 0.4309], ["N", 0.1667, 0.3333, 0.4309], ["N", 0.3333, 0.6667, 0.4309], ["N", 0.3333, 0.1667, 0.4309], ["N", 0.5, 0.5, 0.4309], ["N", 0.6667, 0.8333, 0.4309], ["N", 0.5, 0.0, 0.4309], ["N", 0.6667, 0.3333, 0.4309], ["N", 0.8333, 0.6667, 0.4309], ["N", 0.8333, 0.1667, 0.4309], ["Ga", 0.0, 0.5, 0.388], ["Ga", 0.1667, 0.8333, 0.388], ["Ga", 0.0, 0.0, 0.388], ["Ga", 0.1667, 0.3333, 0.388], ["Ga", 0.3333, 0.6667, 0.388], ["Ga", 0.3333, 0.1667, 0.388], ["Ga", 0.5, 0.5, 0.388], ["Ga", 0.6667, 0.8333, 0.388], ["Ga", 0.5, 0.0, 0.388], ["Ga", 0.6667, 0.3333, 0.388], ["Ga", 0.8333, 0.6667, 0.388], ["Ga", 0.8333, 0.1667, 0.388], ["N", 0.1667, 0.6667, 0.3739], ["N", 0.3333, 1.0, 0.3739], ["N", 0.1667, 0.1667, 0.3739], ["N", 0.3333, 0.5, 0.3739], ["N", 0.5, 0.8333, 0.3739], ["N", 0.5, 0.3333, 0.3739], ["N", 0.6667, 0.6667, 0.3739], ["N", 0.8333, 1.0, 0.3739], ["N", 0.6667, 0.1667, 0.3739], ["N", 0.8333, 0.5, 0.3739], ["N", 0.0, 0.8333, 0.3739], ["N", 1.0, 0.3333, 0.3739], ["H", 0.3333, 1.0, 0.3515], ["H", 0.1667, 0.1667, 0.3515], ["H", 0.3333, 0.5, 0.3515], ["H", 0.5, 0.8333, 0.3515], ["H", 0.6667, 0.6667, 0.3515], ["H", 0.6667, 0.1667, 0.3515], ["H", 0.8333, 0.5, 0.3515], ["H", 0.0, 0.8333, 0.3515], ["H", 1.0, 0.3333, 0.3515], ["Ga", 0.9952, 0.4871, 0.9981], ["Ga", 0.1688, 0.8311, 0.0026], ["Ga", 0.9963, 0.9888, 0.0005], ["Ga", 0.164, 0.3315, 0.0008], ["Ga", 0.3327, 0.6687, 0.9994], ["Ga", 0.3303, 0.1694, 0.0006], ["Ga", 0.4972, 0.5018, 0.9992], ["Ga", 0.6659, 0.8316, 0.0011], ["Ga", 0.4964, 0.9989, 0.0001], ["Ga", 0.6641, 0.3288, 0.0023], ["Ga", 0.835, 0.6567, 0.9986], ["Ga", 0.8383, 0.1619, 0.999], ["N", 0.162, 0.658, 0.0133], ["N", 0.3319, 0.0032, 0.0153], ["N", 0.161, 0.1605, 0.0135], ["N", 0.3321, 0.5011, 0.0141], ["N", 0.5006, 0.8345, 0.0146], ["N", 0.4985, 0.3356, 0.0143], ["N", 0.6694, 0.6633, 0.0123], ["N", 0.833, 0.9939, 0.0146], ["N", 0.6691, 0.1619, 0.0132], ["N", 0.8328, 0.4939, 0.0142], ["N", 0.9972, 0.8239, 0.0146], ["N", 0.9985, 0.3274, 0.0149], ["Ga", 0.1657, 0.6642, 0.0567], ["Ga", 0.3335, 0.001, 0.0576], ["Ga", 0.1658, 0.1658, 0.0569], ["Ga", 0.3332, 0.5006, 0.0569], ["Ga", 0.5, 0.8337, 0.0572], ["Ga", 0.4997, 0.3341, 0.0572], ["Ga", 0.6674, 0.6658, 0.0565], ["Ga", 0.8334, 0.9997, 0.0572], ["Ga", 0.6674, 0.1654, 0.0567], ["Ga", 0.8342, 0.4999, 0.057], ["Ga", 0.9992, 0.8318, 0.0573], ["Ga", 0.9996, 0.3328, 0.0571], ["N", 0.0, 0.5, 0.0711], ["N", 0.1667, 0.8333, 0.0711], ["N", 0.0, 0.0, 0.0711], ["N", 0.1667, 0.3333, 0.0711], ["N", 0.3333, 0.6667, 0.0711], ["N", 0.3333, 0.1667, 0.0711], ["N", 0.5, 0.5, 0.0711], ["N", 0.6667, 0.8333, 0.0711], ["N", 0.5, 0.0, 0.0711], ["N", 0.6667, 0.3333, 0.0711], ["N", 0.8333, 0.6667, 0.0711], ["N", 0.8333, 0.1667, 0.0711], ["Ga", 0.0, 0.5, 0.1141], ["Ga", 0.1667, 0.8333, 0.1141], ["Ga", 0.0, 0.0, 0.1141], ["Ga", 0.1667, 0.3333, 0.1141], ["Ga", 0.3333, 0.6667, 0.1141], ["Ga", 0.3333, 0.1667, 0.1141], ["Ga", 0.5, 0.5, 0.1141], ["Ga", 0.6667, 0.8333, 0.1141], ["Ga", 0.5, 0.0, 0.1141], ["Ga", 0.6667, 0.3333, 0.1141], ["Ga", 0.8333, 0.6667, 0.1141], ["Ga", 0.8333, 0.1667, 0.1141], ["N", 0.1667, 0.6667, 0.1281], ["N", 0.3333, 1.0, 0.1281], ["N", 0.1667, 0.1667, 0.1281], ["N", 0.3333, 0.5, 0.1281], ["N", 0.5, 0.8333, 0.1281], ["N", 0.5, 0.3333, 0.1281], ["N", 0.6667, 0.6667, 0.1281], ["N", 0.8333, 1.0, 0.1281], ["N", 0.6667, 0.1667, 0.1281], ["N", 0.8333, 0.5, 0.1281], ["N", 0.0, 0.8333, 0.1281], ["N", 1.0, 0.3333, 0.1281], ["Ga", 0.1667, 0.6667, 0.1711], ["Ga", 0.3333, 1.0, 0.1711], ["Ga", 0.1667, 0.1667, 0.1711], ["Ga", 0.3333, 0.5, 0.1711], ["Ga", 0.5, 0.8333, 0.1711], ["Ga", 0.5, 0.3333, 0.1711], ["Ga", 0.6667, 0.6667, 0.1711], ["Ga", 0.8333, 1.0, 0.1711], ["Ga", 0.6667, 0.1667, 0.1711], ["Ga", 0.8333, 0.5, 0.1711], ["Ga", 0.0, 0.8333, 0.1711], ["Ga", 1.0, 0.3333, 0.1711], ["N", 0.0, 0.5, 0.1851], ["N", 0.1667, 0.8333, 0.1851], ["N", 0.0, 0.0, 0.1851], ["N", 0.1667, 0.3333, 0.1851], ["N", 0.3333, 0.6667, 0.1851], ["N", 0.3333, 0.1667, 0.1851], ["N", 0.5, 0.5, 0.1851], ["N", 0.6667, 0.8333, 0.1851], ["N", 0.5, 0.0, 0.1851], ["N", 0.6667, 0.3333, 0.1851], ["N", 0.8333, 0.6667, 0.1851], ["N", 0.8333, 0.1667, 0.1851], ["Ga", 0.0, 0.5, 0.2281], ["Ga", 0.1667, 0.8333, 0.2281], ["Ga", 0.0, 0.0, 0.2281], ["Ga", 0.1667, 0.3333, 0.2281], ["Ga", 0.3333, 0.6667, 0.2281], ["Ga", 0.3333, 0.1667, 0.2281], ["Ga", 0.5, 0.5, 0.2281], ["Ga", 0.6667, 0.8333, 0.2281], ["Ga", 0.5, 0.0, 0.2281], ["Ga", 0.6667, 0.3333, 0.2281], ["Ga", 0.8333, 0.6667, 0.2281], ["Ga", 0.8333, 0.1667, 0.2281], ["N", 0.1667, 0.6667, 0.2422], ["N", 0.3333, 1.0, 0.2422], ["N", 0.1667, 0.1667, 0.2422], ["N", 0.3333, 0.5, 0.2422], ["N", 0.5, 0.8333, 0.2422], ["N", 0.5, 0.3333, 0.2422], ["N", 0.6667, 0.6667, 0.2422], ["N", 0.8333, 1.0, 0.2422], ["N", 0.6667, 0.1667, 0.2422], ["N", 0.8333, 0.5, 0.2422], ["N", 0.0, 0.8333, 0.2422], ["N", 1.0, 0.3333, 0.2422], ["H", 0.3333, 1.0, 0.2646], ["H", 0.1667, 0.1667, 0.2646], ["H", 0.3333, 0.5, 0.2646], ["H", 0.5, 0.8333, 0.2646], ["H", 0.6667, 0.6667, 0.2646], ["H", 0.6667, 0.1667, 0.2646], ["H", 0.8333, 0.5, 0.2646], ["H", 0.0, 0.8333, 0.2646], ["H", 1.0, 0.3333, 0.2646], ["Be", 0.9975, 0.1912, 0.7665], ["O", 0.1505, 0.9675, 0.7686], ["Be", 0.5869, 0.6872, 0.8768], ["Al", 0.346, 0.885, 0.8414], ["O", 0.8264, 0.5165, 0.8432], ["Be", 0.3241, 0.8512, 0.948], ["O", 0.3061, 0.9745, 0.8694], ["O", 0.5722, 0.4497, 0.7006], ["O", 0.9286, 0.7735, 0.8046], ["Be", 0.1369, 0.7412, 0.7047], ["Al", 0.8923, 0.8251, 0.8898], ["O", 0.0453, 0.2428, 0.8009], ["Al", 0.8859, 0.2041, 0.6909], ["Al", 0.4941, 0.8261, 0.6757], ["Be", 0.0988, 0.0599, 0.7517], ["O", 0.4823, 0.1424, 0.6981], ["Al", 0.8159, 0.4415, 0.943], ["O", 0.8454, 0.9405, 0.9076], ["Be", 0.1732, 0.3991, 0.9009], ["O", 0.1731, 0.8327, 0.9622], ["Be", 0.02, 0.9116, 0.8261], ["O", 0.2827, 0.2154, 0.6904], ["O", 0.3094, 0.3774, 0.9063], ["O", 0.8324, 0.8154, 0.7073], ["O", 0.8721, 0.6297, 0.9569], ["O", 0.6684, 0.8333, 0.9593], ["O", 0.0469, 0.8353, 0.9083], ["O", 0.2858, 0.719, 0.8581], ["O", 0.811, 0.1989, 0.6561], ["O", 0.8344, 0.0322, 0.7007], ["O", 0.0252, 0.2759, 0.9116], ["O", 0.4674, 0.5567, 0.8581], ["O", 0.321, 0.3699, 0.8185], ["O", 0.7483, 0.2242, 0.7069], ["Al", 0.1281, 0.5197, 0.8576], ["Al", 0.7547, 0.9457, 0.7695], ["O", 0.6534, 0.0004, 0.7511], ["O", 0.4365, 0.517, 0.776], ["O", 0.128, 0.7016, 0.7667], ["O", 0.4662, 0.5263, 0.9586], ["Be", 0.3822, 0.982, 0.7007], ["O", 0.412, 0.9861, 0.7563], ["O", 0.7631, 0.9952, 0.8076], ["O", 0.7894, 0.2594, 0.8237], ["O", 0.1899, 0.548, 0.8996], ["O", 0.2268, 0.0135, 0.6464], ["Al", 0.8048, 0.6662, 0.8419], ["O", 0.9758, 0.6733, 0.7013], ["O", 0.3228, 0.4463, 0.7166], ["Be", 0.985, 0.274, 0.8779], ["Al", 0.7504, 0.6691, 0.7798], ["Al", 0.3273, 0.3841, 0.8646], ["O", 0.6474, 0.249, 0.7646], ["Al", 0.6339, 0.1756, 0.6747], ["O", 0.8838, 0.1366, 0.9606], ["Be", 0.7335, 0.4077, 0.7715], ["O", 0.655, 0.4887, 0.7694], ["Al", 0.8906, 0.1719, 0.821], ["Al", 0.5019, 0.6982, 0.9441], ["O", 0.1597, 0.3717, 0.8637], ["Al", 0.3123, 0.5989, 0.7289], ["O", 0.6676, 0.6253, 0.8172], ["Al", 0.6077, 0.8786, 0.8273], ["Al", 0.7395, 0.1838, 0.7445], ["O", 0.2987, 0.8322, 0.9143], ["O", 0.6554, 0.8378, 0.657], ["O", 0.3882, 0.158, 0.8016], ["Be", 0.9125, 0.9755, 0.7215], ["Be", 0.6391, 0.4703, 0.667], ["Al", 0.432, 0.1557, 0.8743], ["Al", 0.2229, 0.3672, 0.7847], ["Be", 0.2997, 0.2009, 0.8245], ["O", 0.9601, 0.9236, 0.9606], ["O", 0.1955, 0.6317, 0.7068], ["O", 0.7571, 0.3751, 0.908], ["O", 0.1912, 0.4942, 0.7656], ["Al", 0.7597, 0.0071, 0.883], ["O", 0.6163, 0.2283, 0.8636], ["Al", 0.3333, 0.7098, 0.8957], ["Al", 0.0604, 0.5229, 0.7804], ["Be", 0.8849, 0.7211, 0.7179], ["O", 0.6382, 0.3242, 0.6561], ["O", 0.0548, 0.3041, 0.7009], ["Al", 0.836, 0.9709, 0.9449], ["Be", 0.9244, 0.6004, 0.6717], ["O", 0.2187, 0.9043, 0.699], ["O", 0.7311, 0.6723, 0.8809], ["Al", 0.016, 0.8027, 0.9462], ["O", 0.4528, 0.0134, 0.9613], ["O", 0.199, 0.4307, 0.6532], ["Be", 0.2117, 0.8805, 0.8961], ["O", 0.9803, 0.9717, 0.6592], ["Al", 0.7935, 0.3902, 0.8697], ["O", 0.9019, 0.2459, 0.7584], ["Al", 0.3059, 0.8247, 0.7734], ["Be", 0.239, 0.0144, 0.7992], ["Be", 0.5006, 0.9159, 0.7392], ["O", 0.3591, 0.2444, 0.8588], ["O", 0.7977, 0.6016, 0.6568], ["O", 0.5326, 0.0041, 0.6558], ["O", 0.6506, 0.3224, 0.9614], ["Be", 0.8891, 0.4438, 0.8184], ["O", 0.4633, 0.905, 0.7066], ["Be", 0.645, 0.1936, 0.9011], ["Al", 0.8129, 0.8981, 0.6768], ["O", 0.8815, 0.4756, 0.7845], ["Al", 0.4868, 0.1789, 0.9475], ["O", 0.429, 0.2776, 0.7466], ["O", 0.0644, 0.5155, 0.8205], ["O", 0.4852, 0.7223, 0.8101], ["O", 0.5164, 0.506, 0.6545], ["Al", 0.4658, 0.5269, 0.6903], ["O", 0.891, 0.1324, 0.8596], ["O", 0.491, 0.7102, 0.9065], ["O", 0.6881, 0.0846, 0.9038], ["O", 0.1545, 0.048, 0.8226], ["O", 0.1664, 0.3342, 0.9605], ["O", 0.3698, 0.7282, 0.9603], ["O", 0.9531, 0.3977, 0.8705], ["Al", 0.447, 0.2728, 0.7076], ["O", 0.5342, 0.9908, 0.8345], ["O", 0.6522, 0.8506, 0.8626], ["O", 0.2708, 0.8784, 0.8078], ["O", 0.9441, 0.841, 0.8542], ["O", 0.3583, 0.2245, 0.9595], ["Al", 0.3234, 0.3596, 0.9432], ["O", 0.022, 0.5531, 0.6564], ["O", 0.4059, 0.7495, 0.7562], ["O", 0.9475, 0.4173, 0.9598], ["Al", 0.1781, 0.5573, 0.6707], ["O", 0.3346, 0.7123, 0.6548], ["O", 0.8816, 0.7121, 0.7516], ["Al", 0.1586, 0.0229, 0.6826], ["Al", 0.4807, 0.5543, 0.8181], ["O", 0.4896, 0.1705, 0.9105], ["Be", 0.4992, 0.6934, 0.7751], ["Be", 0.0068, 0.2846, 0.9442], ["O", 0.1612, 0.234, 0.7552], ["Al", 0.4633, 0.1609, 0.7673], ["Be", 0.6421, 0.1569, 0.8359], ["O", 0.9262, 0.0149, 0.7575], ["O", 0.078, 0.0485, 0.7162], ["Al", 0.1787, 0.2665, 0.714], ["Al", 0.0301, 0.7879, 0.7727], ["O", 0.4722, 0.6828, 0.7005], ["Be", 0.5019, 0.43, 0.761], ["O", 0.6648, 0.7636, 0.7686]]}, "definitions": "The barrier for holes is the channel's valence edge less the insulator's, and that for electrons is the insulator's conduction edge less the channel's. By our own rule, the glass's valence edge passes over one filled level for every 20 anions, which in oxides usually puts it 0.2 to 0.7 eV under the highest, and with nitrogen can put it further. Its conduction edge passes over up to as many empty levels that are spread over fewer than ten atoms.", "run_times": ["r²SCAN and HSE06 on the channel's crystal (4 atoms): 11 s on 16 vCPUs (Intel Xeon).", "melt, quench and vibrations of the glass with PET-MAD, 6 runs (131 atoms): 3,506 to 3,653 s each on 4 vCPUs (AMD EPYC).", "r²SCAN relaxation of the glass in the DFT code, 6 runs (131 atoms): 141 to 347 s each on 16 vCPUs (AMD EPYC, Intel Xeon).", "levels of the glass in the DFT code, once with HSE06 and twice with dielectric-dependent PBE0, 6 runs (131 atoms): 194 to 247 s each on 16 vCPUs (AMD EPYC, Intel Xeon).", "melt and quench of the insulator on the channel with PET-MAD, 10 runs (315 atoms): 1,652 to 4,198 s each on 16 vCPUs (AMD EPYC).", "r²SCAN relaxation of the stack in the DFT code, 10 runs (405 atoms): 335 to 1,091 s each on 16 vCPUs (AMD EPYC, Intel Xeon)."]}